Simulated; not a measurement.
{"formula": "GdScS3", "space_group": "Pnma", "property": "Bader charges", "method": {"name": "r²SCAN, with Bader's analysis of the density", "program": "our DFT code", "known_error": "In our tests on over 100 crystals, our DFT code's and VASP's mean charges of an element differed by 0.01 e in the median, and by about 0.3 e at most, in perchlorates, where our DFT code's match a calculation with all the electrons."}, "notes": ["A Bader charge is not an oxidation state: in a salt it's usually smaller, and in an alloy it also counts how the atoms share the space.", "Our own script averages the atoms' charges, and gives any maximum of the density on a bond between two like atoms of a non-metal or metalloid to those atoms.", "The remaining notes are on the crystal's structure and ground state.", "The gap in r²SCAN is typically 20 to 30% too narrow, by our tests.", "r²SCAN can choose the wrong magnetic order, or give one to a crystal that really has none."], "caution": "The crystal's structure or ground state is in some doubt; see the notes after the results.", "values": {"mean_charges_e": {"Gd": 1.97, "Sc": 1.87, "S": -1.28}, "mean_basin_volumes_Å3": {"Gd": 16.8, "Sc": 9.8, "S": 27.1}}, "structure": {"cell": {"a": 7.055, "b": 9.525, "c": 6.418}, "sites": [["Gd", "4c", 0.0993, 0.25, 0.4611], ["Sc", "4a", 0, 0, 0], ["S", "4c", 0.4549, 0.25, 0.6396], ["S", "8d", 0.1855, 0.5681, 0.6769]], "relaxed_in": "r²SCAN", "starting_structure": "a measured one from the Crystallography Open Database"}, "ground_state": {"method": "r²SCAN", "program": "our DFT code", "energy_above_hull_meV_per_atom": 0, "magnetic_order": "antiferromagnetic", "kind_of_order_is_decided_in_this_method": false}, "notes_on_the_results": {"notes": ["The remaining notes are on the crystal's structure and ground state.", "The magnetic order is undecided, since the lowest states are too close to rank with confidence.", "The gap depends on the order: in r²SCAN and on the same k-points, another state, with a net moment of 3.5 μB per formula unit, has a gap that is 0.07 eV narrower."]}, "run_times": {"this_property": ["Our DFT code, r²SCAN single point with Bader charges (20 atoms, 96 k-points, spin-polarised): 58 s on 16 vCPUs (AMD EPYC)."]}}